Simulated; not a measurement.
{"formula": "Mn2CoRu", "space_group": "P4/mmm", "property": "magnetocrystalline anisotropy and orbital moments", "method": {"name": "r²SCAN with spin–orbit coupling, in the projected form, by second variation, summed by tetrahedra", "program": "dft", "known_error": "On 20 ferromagnetic metals in our tests, given their measured structures and orders, it had the measured easy direction for 16 and the anisotropy constant within a factor of two for 10, but another order can reverse its sign. r²SCAN has no unique form for spins that can tilt. On 60 random magnets with small cells, in the DFT code but with smearing, older PAW data and coarser k-meshes, the spin–orbit part in its multicollinear form, which we trust less, differed from the projected form's by a median of 21%, and had the other sign for 6. In the projected form, second variation came within 10% of self-consistent runs for 56 of the 58 of those that had both."}, "notes": ["These values belong to the calculated collinear order, which may well not be the real one, and another order would have others.", "The anisotropy field is 2K/M, the magnetic hardness is √(K/μ₀M²), and the bound on the energy product is for a coercivity as large as that field.", "The anisotropy is for 0 K, and includes the dipolar energy. We haven't tested the orbital moments against measurements.", "The remaining notes are on the crystal's structure and ground state.", "r²SCAN puts the magnetic metals Cr, Fe and Co too low in energy beside many of their compounds, so one that has been made can seem unstable, most of all where that element is among its competing phases.", "r²SCAN can give a metal moments that are too large, or that the real one lacks, and can choose the wrong order.", "r²SCAN's large moments on Mn made several metals' volumes over 5% too large in our tests."], "values": {"anisotropy_constant_MJ_per_m3": 0.61, "anisotropy_energy_meV_per_magnetic_atom": 0.063, "easy_axis": "c", "direction_is_clear_of_the_k_point_error": true, "anisotropy_field_T": 0.9, "magnetic_hardness_parameter": 0.52, "bound_on_the_energy_product_kJ_per_m3": 573, "spin_magnetisation_T": 1.7, "orbital_moments_μB": {"spins along c": {"Mn": 0.019, "Co": 0.047, "Ru": 0.072}, "spins along a": {"Mn": 0.023, "Co": 0.046, "Ru": 0.069}}}, "structure": {"cell": {"a": 2.89, "c": 6.001}, "sites": [["Mn", "2g", 0, 0, 0.2341], ["Co", "1c", 0.5, 0.5, 0], ["Ru", "1d", 0.5, 0.5, 0.5]], "relaxed_in": "r²SCAN", "starting_structure": "a calculated one from the Alexandria database"}, "ground_state": {"method": "r²SCAN", "program": "dft", "energy_above_hull_meV_per_atom": 34, "magnetic_order": "ferrimagnetic"}, "notes_on_the_results": {"notes": ["Spin–orbit coupling is added to the collinear state by second variation. In r²SCAN the spin moments within atomic spheres are Mn 3.22, Co 1.53, Ru −0.54 μB. The magnetic atoms are taken to be those of Mn and Co.", "The easy axis is c. Spins at right angles to it, along a, cost 0.063 meV per magnetic atom more, so K = 0.61 MJ/m³, to within about 0.05 from the k-points and how they are summed.", "In meV per magnetic atom, the energy along a less that along c is made of +0.084 from spin–orbit coupling in second variation with smearing, +0.001 from removing the smearing and −0.022 from the dipolar fields between the atoms (without a sample's shape). Half the change in each element's spin–orbit energy is Mn +0.052, Co −0.008, Ru +0.038. That splits what two elements cause together equally between them, and would add up to the first part if second order were exact.", "Orbital moments are means over a site's atoms, projected on orthogonalised (Löwdin) atomic orbitals, in second variation, and positive where parallel to the atom's spin.", "The dipolar part is summed over the spin density of the run without spin–orbit coupling. It leaves out each atom's field on itself, taking an atom to be all the points that lie nearest to it.", "In its projected form, r²SCAN sees the spin density only along the direction that is being tested, so a tilt of the spins away from that direction has no exchange field.", "The finest k-mesh has 8,112 points. The directions' energies are summed on it by tetrahedra, which have no smearing but converge more slowly with the k-mesh. The density, the spin and orbital moments and the elements' shares have a Gaussian smearing of 0.1 eV. The PAW data and the cutoff, of 561 eV, are the defaults of the DFT code."]}, "run_times": {"this_property": ["r²SCAN single point (4 atoms, 1,014 k-points, spin-polarised): 14 s on 4 vCPUs (Intel Xeon).", "NumPy and SciPy, dipolar sum over the spin density: 1 s on 4 vCPUs (Intel Xeon).", "r²SCAN single point with force-theorem magnetic anisotropy, continued from the converged state (4 atoms, 1,014 k-points, 8,112-point k-mesh for the non-self-consistent bands, spin-polarised): 1.7 min on 4 vCPUs (Intel Xeon).", "Together these used 7.7 vCPU-minutes."]}}